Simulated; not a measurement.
{"formula": "BiScO3", "space_group": "R3m", "property": "phonon spectrum", "method": {"name": "harmonic phonons by finite displacements in r²SCAN", "program": "Our DFT code for the forces and phonopy 4.13 for the interpolation, with our own scripts for the force constants and sums", "known_error": "In our tests of r²SCAN, 11 of 136 crystals with a measured structure had an imaginary mode, and in 7 crystals whose lowest mode was at 20i to 73i cm⁻¹, VASP's lay within 9 cm⁻¹ of it."}, "notes": ["The force constants are from frozen waves at 8 distinct wavevectors, on a superlattice that is at least 14 Å across.", "The LO–TO splitting is from Born charges and ε∞ found by perturbation theory in our DFT code with r²SCAN.", "The optical frequencies at Γ are without the shift of the longitudinal modes.", "The zone's boundary is listed only where a wave doubles the cell.", "The dispersion's lines are in the reciprocal axes of the conventional cell, and run from Γ up to the wave that doubles the primitive cell. A point with * is interpolated, which is least sure for the lowest branches, and can make a real mode imaginary. At ζ = 0 the longitudinal modes have their shift for that direction.", "A negative frequency is an imaginary one.", "Wavevectors q are in the reciprocal axes of the conventional cell.", "The vibrations are calculated without spin–orbit coupling, which can shift them with such heavy atoms.", "The remaining notes are on the crystal's structure and ground state.", "With spin–orbit coupling a gap in r²SCAN is usually too narrow, so it needn't be nearer the real one than the gap without."], "caution": "Some of these results are doubtful; see the notes after them.", "structure": {"cell": {"a": 5.847, "c": 7.436}, "sites": [["Bi", "3a", 0, 0, 0], ["Sc", "3a", 0, 0, 0.4091], ["O", "9b", 0.1545, 0.8455, 0.198]], "relaxed_in": "r²SCAN", "starting_structure": "a calculated one from the Open Quantum Materials Database"}, "values": {"has_imaginary_modes": true, "most_imaginary_frequency_cm-1": -97, "most_imaginary_at": "q = (0, 0, 3/2)", "highest_frequency_cm-1": 716, "optical_frequencies_at_gamma_cm-1": [155, 156, 156, 236, 284, 284, 395, 424, 424, 502, 502, 617], "highest_longitudinal_frequency_at_gamma_cm-1": 671, "frequencies_at_zone_boundary_cm-1": {"q = (0, 0, 3/2)": [-97, 13, 13, 123, 256, 256, 295, 295, 341, 406, 406, 513, 513, 519, 716], "q = (0, 1/2, 1)": [-34, 80, 85, 101, 219, 227, 286, 293, 324, 430, 436, 489, 516, 551, 688], "q = (1/2, 0, 1/2)": [39, 79, 96, 148, 179, 209, 267, 271, 318, 417, 425, 482, 497, 604, 654]}, "dispersion_cm-1": {"(ζ, 0, 0)": {"ζ = 0": [0, 0, 0, 155, 156, 176, 236, 284, 347, 395, 424, 439, 502, 617, 671], "ζ = 3/8*": [40, 59, 83, 130, 197, 218, 254, 280, 341, 404, 412, 464, 502, 596, 682], "ζ = 3/4": [31, 49, 79, 103, 229, 247, 278, 285, 325, 403, 425, 496, 506, 556, 698], "ζ = 9/8*": [7, 38, 46, 109, 238, 244, 286, 287, 314, 409, 417, 505, 513, 545, 702], "ζ = 3/2": [-34, 80, 85, 101, 219, 227, 286, 293, 324, 430, 436, 489, 516, 551, 688]}, "(ζ, ζ, 0)": {"ζ = 0": [0, 0, 0, 155, 156, 176, 236, 284, 347, 395, 424, 439, 502, 617, 671], "ζ = 1/6*": [45, 46, 72, 135, 189, 202, 246, 284, 342, 399, 420, 452, 503, 604, 678], "ζ = 1/4": [58, 66, 79, 128, 204, 215, 263, 286, 337, 401, 424, 461, 506, 591, 682], "ζ = 1/3*": [52, 78, 80, 119, 216, 218, 274, 291, 332, 409, 432, 471, 508, 576, 685], "ζ = 1/2": [-34, 80, 85, 101, 219, 227, 286, 293, 324, 430, 436, 489, 516, 551, 688]}, "(0, 0, ζ)": {"ζ = 0": [0, 0, 0, 155, 156, 156, 236, 284, 284, 424, 424, 502, 502, 581, 637], "ζ = 3/8*": [32, 32, 73, 142, 175, 175, 243, 287, 287, 421, 421, 504, 504, 574, 654], "ζ = 3/4*": [35, 35, 94, 104, 218, 218, 279, 289, 289, 416, 416, 508, 508, 558, 687], "ζ = 9/8*": [-62, 24, 24, 114, 251, 251, 288, 288, 322, 409, 409, 512, 512, 535, 710], "ζ = 3/2": [-97, 13, 13, 123, 256, 256, 295, 295, 341, 406, 406, 513, 513, 519, 716]}}, "density_of_states": {"bin_width_cm-1": 40, "percent_of_modes": [4, 10, 8, 3, 3, 9, 6, 12, 4, 0, 13, 4, 10, 2, 4, 1, 3, 4], "percent_imaginary": 1.1}, "mean_frequency_cm-1": null, "zero_point_energy_meV_per_atom": null, "vibrational_entropy_J_per_K_mol_atoms": null, "isochoric_heat_capacity_J_per_K_mol_atoms": null}, "ground_state": {"method": "r²SCAN", "program": "our DFT code", "energy_above_hull_meV_per_atom": 47, "magnetic_order": "none"}, "notes_on_the_results": {"notes": ["There are imaginary modes at 2 of the 8 wavevectors that were calculated. The lowest calculated mode is 97i cm⁻¹ at q = (0, 0, 3/2). It has 100% of its kinetic energy on O, and moves the atoms mostly perpendicular to c. O moves furthest. So the crystal would distort at 0 K, unless zero-point motion prevents it. Heat can make such a structure stable, which harmonic phonons can't show.", "The sums over the modes don't count as values, since they need every mode to be real. With every imaginary mode, which is 1.1% of all, taken as a real one of the same size, the sums over the zone give a mean frequency of 313 cm⁻¹, a zero-point energy of 58.3 meV per atom, and at 298 K an entropy of 24.6 and a heat capacity of 20.0 J/(K·mol of atoms). The lowest gap in the spectrum runs from 347 to 395 cm⁻¹.", "The remaining notes are on the crystal's structure and ground state.", "Another structure of this formula, one from the Materials Project in space group C2/c, lies 22 meV per atom below the crystal.", "Without spin–orbit coupling, a wide gap in r²SCAN of an oxide of Bi is typically within about 10% of the measured edge of absorption."]}, "run_times": {"this_property": ["Our DFT code, r²SCAN single point, 31 runs: from 8 s (5 atoms, 256 k-points) to 49 s (10 atoms, 128 k-points) on 4 vCPUs, summing to 9.3 min.", "Our DFT code, r²SCAN single point, 34 runs (20 atoms, 64 k-points): 7 to 22 s each on 16 vCPUs, summing to 6.3 min.", "Our DFT code, r²SCAN DFPT permittivity and Born charges with their ground state (5 atoms, 128 k-points, further k-points of its own for the field's response): 16 s on 4 vCPUs (Intel Xeon).", "phonopy, phonon spectrum and thermal properties from given force constants (5 atoms): 2 s on 4 vCPUs (Intel Xeon).", "phonopy, phonon density of states from given force constants (5 atoms): 2 s on 4 vCPUs (Intel Xeon).", "phonopy, phonon dispersion from given force constants (5 atoms): 1 s on 4 vCPUs (Intel Xeon).", "Together these used 2.3 vCPU-hours."]}}